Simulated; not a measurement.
{"formula": "Na2Cu2NpSe4", "space_group": "C2/m", "property": "refractive index and optical absorption", "method": {"name": "r²SCAN by independent particles, moved to HSE06's gap, without excitons, local fields, phonons or spin–orbit coupling", "program": "dft", "known_error": "We have no test on magnets, and in our tests on 54 other crystals with direct gaps over 1.2 eV, it missed the refractive index measured below the gap by 3% on average."}, "notes": ["Spin–orbit coupling, which is left out, splits a partly filled f shell, and may change the gap and this spectrum markedly.", "The onsets share the error of HSE06's gap. We have no test on such magnets, and in our tests on four magnetic dioxides of actinides HSE06 missed the measured gap by 0.3 eV on average.", "The remaining notes are on the crystal's structure and ground state.", "A partly filled 5f shell has several states in r²SCAN, and a calculation can end in one that is up to 0.1 eV per atom above the lowest, with another gap and another ranking of the magnetic orders.", "The ground state's moments on neptunium are the spins alone, without the orbital moments that spin–orbit coupling brings. The real moments on neptunium, and their order, may be quite different, or they may vanish.", "r²SCAN puts the filled 5f levels of neptunium too high and the empty ones too low, so the real gap may be much wider than r²SCAN's.", "r²SCAN can choose the wrong magnetic order, or give one to a crystal that really has none."], "caution": "Some of these results are doubtful; see the notes after them.", "values": {"refractive_index_at_long_wavelengths": 2.68, "electronic_permittivity": 7.19, "refractive_index_at_589_nm": 3.18, "refractive_index_at_589_nm_by_polarisation": {"perpendicular to the ab plane": 2.75, "along b": 3.06, "along a": 3.66}, "birefringence_at_long_wavelengths": 0.391, "birefringence_at_589_nm": 0.912, "abbe_number": null, "onset_of_direct_absorption_at_1_per_μm_eV": 1.34, "onset_above_band_gap_eV": 0.16, "onset_of_direct_absorption_at_10_per_μm_eV": 2.17, "direct_absorption_at_589_nm_per_μm": 6.6, "efficiency_of_an_ideal_solar_cell_0.5_μm_thick_by_direct_absorption_percent": 26.8}, "structure": {"cell": {"a": 14.564, "b": 4.007, "c": 7.553, "beta": 113.4}, "sites": [["Na", "4i", 0.1338, 0, 0.5679], ["Cu", "4i", 0.3145, 0, 0.0065], ["Np", "2a", 0, 0, 0], ["Se", "4i", 0.2101, 0, 0.203], ["Se", "4i", 0.4849, 0, 0.2541]], "relaxed_in": "r²SCAN", "starting_structure": "a calculated one from the Open Quantum Materials Database"}, "ground_state": {"method": "r²SCAN", "program": "dft", "energy_above_hull_meV_per_atom": 0, "magnetic_order": "antiferromagnetic"}, "notes_on_the_results": {"notes": ["Every transition is moved up by 0.79 eV, which makes the least direct gap 1.33 eV, as in HSE06. The band gap in HSE06 is 1.18 eV, and without phonons nothing is absorbed between the two.", "The transition across r²SCAN's least direct gap is weak: its Kane energy 2|p|²/m is 0.06 eV, as a mean over polarisations. The first transition at that point whose mean Kane energy is 1 eV or more lies 2.67 eV higher.", "Some polarisation reaches 1 per μm at 1.33 eV, and at 1.81 eV all of them do, a spread of 0.48 eV. The first polarisation lies along b and the last nearly perpendicular to the ab plane, 86° apart.", "Up to 8 eV, the mean ε₂, smoothed by 0.1 eV, has peaks of 4.6 at 2.5 eV and 6.5 at 4.0 eV.", "Light of 589 nm lies above the direct gap, so the index there is the real part of a complex one, which we haven't tested and which can change fast with the wavelength. The mean index doesn't rise from 656 nm to 486, where it is 3.01 and 2.95, so it has no Abbe number.", "Sunlight (AM1.5G) offers 40.9 mA/cm² above the band gap of 1.18 eV, of which a film 500 nm thick on a mirror, with no reflection at its front, absorbs 33.0 by direct transitions. With only the radiative loss of a perfect absorber with that gap, a film's efficiency would be 26.8%. That is as uncertain as the absorption near the edge.", "The shift exceeds the gap that it corrects, so the strength of the absorption near the edge is uncertain. Where that absorption is strong, the index is uncertain too, even at long wavelengths. In a magnet one shift for all transitions is crude, and those within an ion's own shell, which colour many such crystals, are missing. Its magnetic order, with its orbitals, has less symmetry than the given structure, and so adds to any difference between polarisations. Domains, or warmth, would average that part out. With Np, spin–orbit coupling could lower the edge by anything from almost nothing to about 1.2 eV, and no value from this spectrum is corrected for that. If p, d or f levels of Np form a band edge, spin–orbit coupling mixes them, which can brighten a weak or forbidden transition, though not one that parity forbids, and can shrink the spread between polarisations. r²SCAN misplaces the f levels of Np, so the transitions from or to them are unreliable.", "The remaining notes are on the crystal's structure and ground state.", "The ground state's band edges weren't searched for again with spin–orbit coupling, so its gap with that may be too wide."]}, "run_times": {"this_property": ["HSE06 single point with band energies, 2 runs (18 atoms, 3×3×3 k-mesh, bands at 11 k-points, spin-polarised): 43 to 53 min each on 16 vCPUs (Intel Xeon).", "PBEsol+U single point, with its SCF unconverged (18 atoms, 8 k-points, spin-polarised): 97 s on 4 vCPUs (Intel Xeon).", "PBEsol+U single point, 2 runs (18 atoms, 8 k-points, spin-polarised): 85 s to 11 min each on 4 vCPUs (Intel Xeon).", "PBEsol+U search for the lowest filling of the orbitals (18 atoms, 8 k-points, spin-polarised, light settings): 6.5 min on 4 vCPUs (Intel Xeon).", "r²SCAN single point with independent-particle optics (18 atoms, 120 k-points, 100 empty bands, k·p interpolation between the k-points, spin-polarised): 43 min on 32 vCPUs (AMD EPYC).", "r²SCAN single point with independent-particle optics (18 atoms, 120 k-points, 1 k-point for the optics, 51 empty bands, spin-polarised): 12 min on 16 vCPUs (Intel Xeon).", "Together these used 53 vCPU-hours."]}}